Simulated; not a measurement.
{"formula": "Mg3RhIn", "space_group": "C2/m", "property": "Bader charges", "method": {"name": "r²SCAN, with Bader's analysis of the density", "program": "our DFT code", "known_error": "In our tests on over 100 crystals, our DFT code's and VASP's mean charges of an element differed by 0.01 e in the median, and by about 0.3 e at most, in perchlorates, where our DFT code's match a calculation with all the electrons."}, "notes": ["Sites are numbered by element in the order of the structure's list, and are given only where an element's atoms differ by 0.05 e or more.", "A Bader charge is not an oxidation state: in a salt it's usually smaller, and in an alloy it also counts how the atoms share the space.", "Our own script averages the atoms' charges, and gives any maximum of the density on a bond between two like atoms of a non-metal or metalloid to those atoms.", "Electrons between the atoms, as in an electride, count as an atom's unless the density has a maximum there."], "structure": {"cell": {"a": 10.103, "b": 4.519, "c": 8.894, "beta": 92.54}, "sites": [["Mg", "4i", 0.0967, 0, 0.3691], ["Mg", "4i", 0.1286, 0, 0.8875], ["Mg", "4i", 0.3845, 0, 0.369], ["Rh", "4i", 0.2527, 0, 0.6227], ["In", "4i", 0.4116, 0, 0.8691]], "relaxed_in": "r²SCAN", "starting_structure": "a calculated one from the Alexandria database"}, "values": {"mean_charges_e": {"Mg": 1.45, "Rh": -2.89, "In": -1.46}, "charges_of_unlike_sites_e": {"Mg1": 1.49, "Mg2": 1.4, "Mg3": 1.47}, "mean_basin_volumes_Å3": {"Mg": 7.7, "Rh": 38.5, "In": 39.7}}, "ground_state": {"method": "r²SCAN", "program": "our DFT code", "energy_above_hull_meV_per_atom": 89, "magnetic_order": "none"}, "notes_on_the_results": {"notes": ["The remaining notes are on the crystal's structure and ground state.", "The crystal lies 89 meV per atom above another structure of this formula, one built by analogy with a form of Mg₃RhSn, in space group Cmcm."]}, "run_times": {"this_property": ["Our DFT code, r²SCAN single point with Bader charges (10 atoms, 450 k-points): 21 s on 16 vCPUs (Intel Xeon)."]}}